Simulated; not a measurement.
{"formula": "Sr3Y2UN6", "space_group": "C2/m", "property": "Bader charges", "method": {"name": "r²SCAN, with Bader's analysis of the density", "program": "our DFT code", "known_error": "In our tests on over 100 crystals, our DFT code's and VASP's mean charges of an element differed by 0.01 e in the median, and by about 0.3 e at most, in perchlorates, where our DFT code's match a calculation with all the electrons."}, "notes": ["A Bader charge is not an oxidation state: in a salt it's usually smaller, and in an alloy it also counts how the atoms share the space.", "Our own script averages the atoms' charges, and gives any maximum of the density on a bond between two like atoms of a non-metal or metalloid to those atoms.", "The values leave out spin–orbit coupling.", "The remaining notes are on the crystal's structure and ground state.", "In our tests against measurement, r²SCAN bound U₂N₃ too strongly, by 0.12 to 0.15 eV per atom, though it had UN's formation energy right.", "The gap in r²SCAN is typically 20 to 30% too narrow, by our tests.", "With spin–orbit coupling a gap in r²SCAN is usually too narrow, so it needn't be nearer the real one than the gap without."], "structure": {"cell": {"a": 6.121, "b": 10.597, "c": 6.323, "beta": 108.84}, "sites": [["Sr", "2a", 0, 0, 0], ["Sr", "4g", 0, 0.3318, 0], ["Y", "4h", 0, 0.1665, 0.5], ["U", "2d", 0, 0.5, 0.5], ["N", "4i", 0.2612, 0, 0.7046], ["N", "8j", 0.2224, 0.346, 0.7055]], "relaxed_in": "r²SCAN", "starting_structure": "a calculated one from the Alexandria database"}, "values": {"mean_charges_e": {"Sr": 1.42, "Y": 2.0, "U": 2.45, "N": -1.79}, "mean_basin_volumes_Å3": {"Sr": 17.2, "Y": 13.5, "U": 15.4, "N": 16.7}}, "ground_state": {"method": "r²SCAN", "program": "our DFT code", "energy_above_hull_meV_per_atom": 0, "magnetic_order": "none"}, "run_times": {"this_property": ["Our DFT code, r²SCAN single point with Bader charges (12 atoms, 6×6×6 k-mesh): 16 s on 4 vCPUs (AMD EPYC)."]}}